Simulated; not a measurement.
{"formula": "InN", "space_group": "P6_3mc", "property": "a first look at the mean thermal expansion and, from orthorhombic up, each axis's", "method": {"name": "quasi-harmonic phonons in a learned potential, starting from the crystal as relaxed in r²SCAN", "program": "the learned potential PET-OMAD", "settings": {"potential": "PET-OMAD"}, "run_in": "PET-OMAD", "by_quantity": ["bulk modulus: PET-OMAD, Reuss's bound at 300 K, on a structure that the potential relaxed and DFT didn't", "Grüneisen parameter: PET-OMAD, quasi-harmonic to first order, on a structure that the potential relaxed and DFT didn't, at 300 K", "heat capacity: PET-OMAD, quasi-harmonic to first order, at constant pressure, on a structure that the potential relaxed and DFT didn't, at 300 K", "linear thermal expansion: PET-OMAD, quasi-harmonic to first order, on a structure that the potential relaxed and DFT didn't, at 300 K; a mean over directions", "mean linear thermal expansion: PET-OMAD, quasi-harmonic to first order, on a structure that the potential relaxed and DFT didn't; a mean over directions"], "in_general": "The potential, not DFT, relaxes the crystal, whose phonons are calculated with it pulled and pushed. Grüneisen's relation gives the expansion, at the volume of 0 K. A potential's phonons can change erratically with strain. Which axis expands most is often wrong. The potential gives the forces and stresses. Our own scripts relax the crystal and take its compliance and force constants by finite differences, phonopy interpolates those, and the scripts sum over the modes.", "caveats": ["In our test PET-OMAD ranked the axes rightly for only 11 of 22 crystals. It leaves out electrons, spins, defects, melting and other changes of phase, and any anharmonicity beyond the modes' shift with strain.", "This first-order formula was chosen here over the full quasi-harmonic one because it matched measured expansions better, and this crystal may have been among those compared."]}, "caution": "Some of these results are doubtful; see the notes after them.", "structure": {"cell": {"a": 3.548, "c": 5.722}, "sites": [["In", "2b", "1/3", "2/3", 0], ["N", "2b", "1/3", "2/3", 0.3794]], "relaxed_in": "r²SCAN", "starting_structure": "a measured one from the Crystallography Open Database"}, "values": {"mean_linear_thermal_expansion_at_300_K_by_a_learned_potential_in_10⁻⁶/K": 4.9, "mean_linear_thermal_expansion_from_300_to_1000_K_by_a_learned_potential_in_10⁻⁶/K": 6.3, "mean_Grüneisen_parameter_at_300_K_by_a_learned_potential": 0.9, "thermal_pressure_coefficient_at_300_K_by_a_learned_potential_in_MPa/K": 1.9, "Reuss_bulk_modulus_at_300_K_by_a_learned_potential_in_GPa": "128.9 (and 130.5 at 0 K without vibrations)", "heat_capacity_at_constant_pressure_at_300_K_by_a_learned_potential_in_J/(K·mol_of_atoms)": 19.9, "thermal_expansion_along_a_at_300_K_by_a_learned_potential_in_10⁻⁶/K": 4.8, "thermal_expansion_along_b_at_300_K_by_a_learned_potential_in_10⁻⁶/K": 4.8, "thermal_expansion_along_c_at_300_K_by_a_learned_potential_in_10⁻⁶/K": 5.1}, "notes_on_the_results": {"notes": ["Thermal expansion, quasi-harmonic to first order, in the learned potential PET-OMAD, which learned PBEsol. The potential itself relaxed the crystal, to 15.53 Å³ per atom, and every value here is for that structure, which DFT didn't relax. The phonons are on a dense mesh, with the crystal pulled and pushed a little. The axes are those of its cell in P6_3mc, with a = 3.54 and c = 5.72 Å. The values along them are very unsure: the length of our pulls alone can part two equivalent directions by 10 × 10⁻⁶/K, as it did when hcp Zr was treated as orthorhombic. In our test PET-OMAD ranked the axes rightly for only 11 of 22 crystals. It leaves out electrons, spins, defects, melting and other changes of phase, and any anharmonicity beyond the modes' shift with strain.", "At 300 K the mean linear coefficient is 4.9 × 10⁻⁶/K: 4.8 across c and 5.1 along c. The mean coefficient is 1.1 at 100 K, 3.4 at 200 K, 5.7 at 400 K, 6.2 at 500 K, 6.6 at 700 K, 6.8 at 1000 K and 6.9 at 1300 K, and averages 6.3 from 300 to 1000 K. The modes and the stiffness are kept as at 0 K, so a real crystal's coefficient usually rises further when hot.", "At 300 K the coefficient is the mean Grüneisen parameter, 0.90, times the heat capacity, 2.10 J/(K cm³), over three times the bulk modulus, 129.3 GPa by Reuss's bound, all at the volume that zero-point motion gives at 0 K. The first two multiply to the thermal pressure coefficient, by which the pressure rises at fixed volume: 1.90 MPa/K.", "The lower half of the modes, at 130 cm⁻¹ on average and with 95% of their kinetic energy on In, have a Grüneisen parameter of 0.44, and add 1.4 × 10⁻⁶/K to the mean coefficient. For the upper half (510 cm⁻¹, 95% on N) those are 1.63 and 3.5.", "If the cell were held, the thermal pressure would grow by 1.90 across c and 1.91 along c, in MPa/K. The compliances that turn that into strain, at the volume of 0 K, are S₁₁ + S₁₂ = 4.21, S₁₃ = −1.66 and S₃₃ = 5.97 per TPa.", "Zero-point motion changes the static crystal's volume by +0.67%, and warming to 300 K by a further +0.20%. That takes the bulk modulus from the static crystal's 130.5 GPa to 128.9. The heat capacity at 300 K is 19.8 J/(K·mol of atoms) at constant volume, and 19.9 at constant pressure."], "on_the_method": {"caveats": ["The phonons are on a dense mesh, with the crystal pulled and pushed a little. The axes are those of its cell in P6_3mc, with a = 3.54 and c = 5.72 Å. The values along them are very unsure: the length of our pulls alone can part two equivalent directions by 10 × 10⁻⁶/K, as it did when hcp Zr was treated as orthorhombic."]}}, "run_times": {"this_calculation": ["The learned potential PET-OMAD, relaxation (4 atoms): 10 s on 4 vCPUs (AMD EPYC).", "The learned potential PET-OMAD, relaxation, and quasi-harmonic phonons in supercells (4-atom unit cell): 58 s on 4 vCPUs (AMD EPYC).", "Together these used 4.5 vCPU-minutes."]}}